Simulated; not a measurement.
{"formula": "NiPd6Sb2", "space_group": "R-3m", "property": "magnetic moments under pressure", "method": {"name": "r²SCAN, from cells of slightly less and more volume with the shape and atoms relaxed, at 0 K", "program": "dft", "known_error": "In our tests of r²SCAN on three strongly magnetic metals, the net moment's fall with pressure was within 12% of the measured one in two of them, but three times too small in YFe₂, and in 29 crystals whose d ln m/d ln V was 1 or more, another meta-GGA found no magnetic order in half, and typically differed by a factor of two in the rest."}, "notes": ["The values leave out spin–orbit coupling."], "caution": "Some of these results are doubtful; see the notes after them.", "values": {"log_moment_slope_with_log_volume": 11.3, "hydrostatic_bulk_modulus_GPa": 151}, "structure": {"cell": {"a": 4.403, "c": 26.402}, "sites": [["Ni", "3a", 0, 0, 0], ["Pd", "6c", 0, 0, 0.1968], ["Pd", "6c", 0, 0, 0.3043], ["Pd", "6c", 0, 0, 0.4078], ["Sb", "6c", 0, 0, 0.0965]], "relaxed_in": "r²SCAN", "starting_structure": "a calculated one from the Alexandria database"}, "ground_state": {"method": "r²SCAN", "program": "dft", "energy_above_hull_meV_per_atom": 107, "magnetic_order": "antiferromagnetic", "kind_of_order_is_decided_in_this_method": false}, "notes_on_the_results": {"notes": ["With 2% less and more volume (steps of 0.02 in ln V), and the shape and atoms relaxed, in the same magnetic order, the pressure changes by +3.18 and −2.84 GPa, which is a bulk modulus of 151 GPa. Each 1% of volume changes a by 0.29% and c by 0.41%.", "The integral of the spin density's size, which is 0.06 μB per atom, changes by −23.65% when squeezed and by +21.65% when stretched, so d ln m/d ln V is 11.32.", "In this method a strain lowers the structure's energy, so it is mechanically unstable, and these results are for it with its symmetry kept.", "The remaining notes are on the crystal's structure and ground state.", "The magnetic order is undecided, since the lowest states are too close to rank with confidence. DFT often gives a metal weak moments that the real one lacks, so this one's may not be real.", "The moments vanish in a run with spin–orbit coupling, so the magnetic order that is given may exist only without it."]}, "run_times": {"this_property": ["r²SCAN relaxation in a fixed cell, 5 runs (18 atoms, 361 k-points, spin-polarised): from 38 s (3 steps) to 89 s (4 steps) on 16 vCPUs (Intel Xeon), summing to 5.2 min."]}}